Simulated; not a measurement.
{"formula": "Sr2FeF6", "space_group": "P2_1/c", "property": "relaxed structure and formation energy", "method": {"name": "r²SCAN+U (U = 2.5 eV on Fe)", "program": "dft", "known_error": "On oxides and halides with a U in our tests, it missed measured formation enthalpies by 0.03 eV per atom and volumes by 1% on average. Its competing phases and elements may have used any of our builds. Put on one zero, their energies agreed within 0.13 meV per atom in nine of ten, but about one magnetic run in fifty ended in another state."}, "notes": ["A learned potential took the relaxation's first steps, and DFT finished it. No distortion of lower symmetry was looked for, except any that an order of spins or orbitals brings, so the crystal may be unstable against one.", "The hull is built from a list of measured and predicted phases of these elements, in the same method. Most of those were relaxed by a learned potential and then loosely by DFT, which in a few left the potential's cell as it was.", "The energies of the metals with a U, and of O₂, F₂ and Cl₂, each have a shift that is fitted to measured formation enthalpies.", "In our tests on fluorides of Cr and Co, the method favoured the metal's higher valence by about 0.2 eV per metal atom, which bears on the energy above the hull.", "A label such as F1 counts that element's sites, in the structure's order.", "The formation energy is relative to fcc Sr (ferromagnetic in r²SCAN, unlike the real metal; the moments lower that metal by about 8 meV per Sr atom), Fe's fitted energy and F₂'s fitted energy.", "Our list of phases has no other structure of this formula, so none was compared.", "In our tests on five chlorides and bromides, the gap in r²SCAN with a U was up to 1.5 eV too narrow. We have tested no fluoride, whose gap may be several eV too narrow.", "r²SCAN+U can choose the wrong magnetic order, or give one to a crystal that really has none."], "caution": "Some of these results are doubtful; see the notes after them.", "values": {"formation_energy_eV_per_atom": -3.616, "energy_above_hull_meV_per_atom": 66, "band_gap_eV": 3.56, "gap_is_direct": true, "least_direct_gap_eV": 3.56, "density_g_per_cm3": 4.24, "volume_Å3_per_atom": 15.02, "magnetic_order": "ferromagnetic", "kind_of_order_is_decided_in_this_method": false, "net_moment_μB_per_formula_unit": 4.0, "dimensions_of_bonding": 3, "is_polar": false, "nearest_neighbours_Å": {"Fe–F": 1.98, "Sr–F": 2.46}, "neighbours": {"Sr": "8 F at 2.46 to 2.65 Å [1 more F at 3.33 Å]", "Fe": "6 F (2 at 1.98, 2 at 2.07 and 2 at 2.13 Å) [FeF₆ octahedron, angles 85 to 95°]", "F1": "1 Fe at 1.98 Å and 2 Sr at 2.47 and 2.48 Å", "F2": "1 Fe at 2.13 Å and 3 Sr (1 at 2.50 and 2 at 2.65 Å)", "F3": "1 Fe at 2.07 Å and 3 Sr (1 at 2.46, 1 at 2.56 and 1 at 2.60 Å)"}, "shortest_distances_of_other_pairs_Å": {"Sr–Fe": 3.19, "Sr–Sr": 3.96}, "lowest_mixture_of_other_formulas": [{"formula": "SrF2", "space_group": "Fm-3m", "share_of_atoms": 0.667, "formation_energy_eV_per_atom": -4.254, "structure_is_from": "the Materials Project"}, {"formula": "FeF2", "space_group": "P4_2/mnm", "share_of_atoms": 0.333, "formation_energy_eV_per_atom": -2.537, "structure_is_from": "the Materials Project"}], "energy_above_that_mixture_meV_per_atom": 66}, "structure": {"cell": {"a": 5.436, "b": 6.588, "c": 9.025, "beta": 123.25}, "sites": [["Sr", "4e", 0.2843, 0.1063, 0.7405], ["Fe", "2a", 0, 0, 0], ["F", "4e", 0.1201, 0.0453, 0.2475], ["F", "4e", 0.2008, 0.7077, 0.0641], ["F", "4e", 0.3727, 0.1516, 0.0519]], "relaxed_in": "r²SCAN+U (U = 2.5 eV on Fe)", "before_relaxation": {"source": "a calculated one from the Alexandria database", "space_group": "P2_1/c", "cell": {"a": 5.671, "b": 6.536, "c": 9.302, "beta": 123.74}, "sites": [["Sr", "4e", 0.2801, 0.1039, 0.7445], ["Fe", "2a", 0, 0, 0], ["F", "4e", 0.1049, 0.0489, 0.2427], ["F", "4e", 0.2073, 0.7075, 0.0676], ["F", "4e", 0.3659, 0.1507, 0.0555]]}}, "notes_on_the_results": {"notes": ["Another state ties with parallel spins, which are shown by convention.", "The lowest orders that were compared lie within 1 meV per magnetic atom of each other, so in this method the crystal would order only below about 10 K, if at all, unless other pairs of spins couple more strongly.", "Through its 8 F, Sr shares a face with 1 Fe, edges with 4 Sr and 2 Fe, and corners with 6 Sr and 1 Fe. Through its 6 F, Fe shares faces with 2 Sr, edges with 4 Sr, and corners with 2 Sr.", "The magnetic order is undecided, since the lowest states are too close to rank with confidence.", "Occupations of the d shells' natural orbitals, out of 1 for each spin, with U = 2.5 eV on Fe: Fe, majority 1.00 × 4, 0.99 and minority 0.99, 0.11, 0.07, 0.04, 0.03.", "The electrons with a U may settle in several states, and this is the lowest that a search found in this cell.", "The band gap is direct, at a point near k = (0, 0.42, 0). Both edges of the gap belong to the minority spin. Here k is in the reciprocal axes of the conventional cell."]}, "run_times": {"relaxation_and_ground_state": ["The learned potential PET-OMat, first guess at the structure, which DFT may not use (18 atoms): 11 s on 4 vCPUs (AMD EPYC).", "r²SCAN+U single point, 10 runs (18 atoms): from 9 s (36 k-points, light settings) to 27 s (36 k-points, spin-polarised) on 4 vCPUs (AMD EPYC), summing to 3.0 min.", "r²SCAN+U single point, 9 runs (spin-polarised): from 9 s (18 atoms, 36 k-points, light settings) to 30 s (18 atoms, 144 k-points) on 16 vCPUs (AMD EPYC), summing to 2.5 min.", "r²SCAN+U search for the lowest filling of the orbitals, 2 runs (18 atoms, 12 k-points, spin-polarised, light settings): 23 to 98 s each on 4 vCPUs (AMD EPYC).", "r²SCAN+U relaxation (18 atoms, 36 k-points, spin-polarised, 6 steps): 17 s on 16 vCPUs (AMD EPYC).", "r²SCAN+U single point with band energies, 2 runs (18 atoms, 144 k-points, spin-polarised): 22 s (bands at 38 k-points) and 35 s (bands at 89 k-points) on 16 vCPUs (AMD EPYC).", "Together these used 81 vCPU-minutes."]}}